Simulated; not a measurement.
{"formula": "Ge3N4", "space_group": "P31c", "property": "point defect", "of": {"defect": "As on Ge's site", "site": ["Ge", "6c", 0.0823, 0.5115, 0]}, "method": {"name": "HSE06 supercell at one k-point, with the atoms held where r²SCAN left them after a search in PBEsol, and corrected for its size", "program": "VASP 6.6.1, with our DFT code for the band gap and the permittivities, and pydefect 0.10.1 for the correction", "known_error": "Twenty donors' levels were 0.13 eV from measured ones on average, but the eight deeper than 0.1 eV were 0.3 off and the worst 1.2."}, "notes": ["Only the nearest neighbours are listed, so longer bonds may be left out.", "The remaining notes are on the crystal's structure and ground state.", "The gap in r²SCAN is typically 20 to 30% too narrow, by our tests."], "caution": "Some of these results are doubtful; see the notes after them.", "structure": {"cell": {"a": 8.215, "c": 5.94}, "sites": [["Ge", "6c", 0.0823, 0.5115, 0], ["Ge", "6c", 0.0859, 0.8326, 0.2963], ["N", "2a", 0, 0, 0.2972], ["N", "2b", "1/3", "2/3", 0.9391], ["N", "6c", 0.0032, 0.6835, 0.0428], ["N", "6c", 0.0447, 0.3884, 0.2722]], "relaxed_in": "r²SCAN", "starting_structure": "a calculated one from the Materials Project"}, "values": {"host_band_gap_eV": 3.8, "stable_charges": null, "transition_levels": [{"charges": "+1/-1", "above_valence_band_eV": null, "below_conduction_band_eV": null}]}, "ground_state": {"method": "r²SCAN", "program": "our DFT code", "energy_above_hull_meV_per_atom": 0, "magnetic_order": "none"}, "notes_on_the_results": {"notes": ["Charges from +1 to −1 were calculated, in a supercell of 84 atoms whose images lie 10.1 Å apart. There, at one mean-value k-point, away from Γ, VASP relaxed 13 defect structures with PBEsol, and then, with r²SCAN, the best at each charge that the defect held. A relaxation stops, often at its first step in the second functional, once it is predicted to gain under 4 meV more in the first or 8 meV in the second, and that gain is counted. One that runs out of steps may have up to 50 meV left. The size correction (after Kumagai and Oba) uses a static permittivity of 9.1 to 9.2 by axis. Of two sites it is on the one that is lowest at a charge of +1, by 0.09 eV in PBEsol. Its other charges were started only there, and on another site its levels may differ.", "VASP then ran HSE06 on four of the defect's structures and on the perfect cell, with the atoms held. Those are the states that were stable in r²SCAN or might become so, and the hybrid hasn't tested any other charge. The valence-band top is the perfect cell's highest level, moved by r²SCAN's step from its k-point to the true top, and the gap of 3.8 eV is HSE06's by our DFT code.", "As the Fermi level rises through the gap, the defect's charge seems to go from +1 to −1. (+1/−1) isn't settled: at a charge of 0, the study in r²SCAN, with self-interaction taken out, traps its electron, and the hybrid binds it less than that study does, and by under 0.6 eV if at all, on a structure from that study. Whatever that state's energy, the charges +1 and −1 cross 3.27 eV above the valence-band top and 0.52 eV below the conduction-band bottom, so the donor level is at least that deep. The charge of −1 may not be stable at all, since the state at a charge of 0 may lie lower.", "Counting from the valence-band top, the study from r²SCAN's energies, in the same gap, has (+1/−1) at 3.19 eV.", "At a charge of +1, it has 4 N at 1.80 Å, where Ge had 4 N at 1.84 Å. At a charge of −1, it has 3 N at 1.87 to 1.90 Å, where Ge had 4 N at 1.84 Å (of which 1 N is now 2.61 Å away), and one N atom has moved 1.0 Å away from the defect's site.", "These further numbers aren't settled. A state at a charge of 0 isn't counted, since a carrier is bound less than in r²SCAN with its self-interaction taken out. If it is counted, then by HSE06's own states, at +1, 0 and −1, the metastable (+1/0) lies 0.14 eV below the conduction-band bottom.", "HSE06 often makes so wide a gap too narrow, by a few tenths of an eV or, in the widest, by over 2 eV, so levels may lie further from one edge or both than is given, and one just inside the true gap may be missed."]}, "run_times": {"this_property": ["Our DFT code, r²SCAN single point (28 atoms, 36 k-points): 20 s on 4 vCPUs (AMD EPYC).", "Our DFT code, HSE06 single point with band energies (28 atoms, 36 k-points, bands at 1 k-point): 1.8 min on 16 vCPUs (AMD EPYC).", "Our DFT code, r²SCAN single point with band energies (28 atoms, 80 k-points, bands at 4 k-points): 23 s on 4 vCPUs (AMD EPYC).", "Our DFT code, r²SCAN DFPT Γ-point phonons, permittivity and Born charges with their ground state (28 atoms, 80 k-points, further k-points of its own for the field's response): 2.8 min on 16 vCPUs (AMD EPYC).", "pydefect, finite-size charge corrections, 20 runs: 2 to 4 s each on 4 vCPUs (AMD EPYC), summing to 54 s.", "Its runs, timed or not, include those on the perfect crystal, and the semilocal search for the defect's structures."]}}